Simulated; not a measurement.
{"formula": "AgS2O6F2", "space_group": "P-1", "property": "one free layer's structure and bands, and the energy to peel it off the crystal", "method": {"name": "r²SCAN+rVV10, with HSE06 for the gap that is marked so", "program": "dft", "known_error": "Layers with moments or a Hubbard U are all but untested against measurement, and in our tests of r²SCAN+rVV10 on others its exfoliation energies lay within the wide scatter of measurements for three crystals and 35% under the one measurement for a fourth, the gaps of 11 monolayers were on average a fifth narrower than tunnelling spectra give on a substrate (which itself narrows them), and the ionisation energies of three dichalcogenides were within 0.15 eV of the usual values on a substrate, so that with the narrow gaps their affinities came out 0.4 to 0.6 eV too large, while wide-gap BN's ionisation energy was 1.5 eV too small. Those tests were all without HSE06."}, "notes": ["The gap is called direct or indirect in the zone of the layer's magnetic cell.", "Here k is in the reciprocal vectors of the layer's cell.", "The layer's values leave out spin–orbit coupling.", "The free layer keeps the order of spins that it has within the crystal, and no other was tried.", "The shortest contact between the crystal's layers is F–F.", "The layer was relaxed with about 14 Å of vacuum between its images, keeping its symmetry, and wasn't tested for distortions or unstable vibrations. Its cell is converged to about 0.3% by its stress, with any steps made between relaxations in fixed cells.", "The space group and the ground state are the bulk crystal's, as are the sizes of the errors in the later notes, though their warnings about the method hold for the layer too.", "The remaining notes are on the crystal's structure and ground state.", "Without a U, the gap in r²SCAN+rVV10 of a compound with moments on an open d shell can be several times too narrow.", "r²SCAN+rVV10 can choose the wrong magnetic order, or give one to a crystal that really has none."], "caution": "Some of these results are doubtful; see the notes after them.", "values": {"exfoliation_energy_meV_per_Å2": 11.3, "exfoliation_energy_meV_per_atom": 23, "layer_band_gap_eV": 0.84, "layer_gap_is_direct": null, "layer_least_direct_gap_eV": 0.89, "layer_least_direct_gap_at": "a point near k = (0.38, 0.25)", "layer_band_gap_hse06_eV": 2.23, "layer_ionisation_energy_eV": 7.87, "layer_electron_affinity_eV": 7.03, "layer_magnetic_order": "antiferromagnetic", "layer_thickness_between_outermost_nuclei_Å": 6.5, "layer_strain_when_freed_percent": {"least": -0.8, "greatest": 0.1}, "layer_spacing_in_the_crystal_Å": 7.0, "shortest_contact_between_layers_Å": 2.88}, "structure": {"free_layer": {"layer_group_in_its_standard_setting": "p-1", "cell": {"a": 5.084, "b": 8.618, "gamma": 92.81}, "columns": ["element", "x", "y", "height_Å", "moment_within_its_sphere_μB"], "atoms": [["Ag", 0.0, 0.0, 0.0, 0.51], ["Ag", 0.5, 0.5, 0.0, -0.51], ["S", 0.4745, 0.1783, -1.706, 0.0], ["S", 0.9745, 0.6783, -1.706, 0.0], ["S", 0.0255, 0.3217, 1.706, 0.0], ["S", 0.5255, 0.8217, 1.706, 0.0], ["O", 0.253, 0.6828, -1.492, -0.01], ["O", 0.753, 0.1828, -1.492, 0.01], ["O", 0.337, 0.0326, -1.307, 0.06], ["O", 0.837, 0.5326, -1.307, -0.06], ["O", 0.338, 0.3152, -1.28, -0.06], ["O", 0.838, 0.8152, -1.28, 0.06], ["O", 0.162, 0.1848, 1.28, 0.06], ["O", 0.662, 0.6848, 1.28, -0.06], ["O", 0.163, 0.4673, 1.307, -0.06], ["O", 0.663, 0.9674, 1.307, 0.06], ["O", 0.247, 0.8172, 1.492, 0.01], ["O", 0.747, 0.3172, 1.492, -0.01], ["F", 0.4376, 0.1795, -3.252, 0.0], ["F", 0.9376, 0.6795, -3.252, 0.0], ["F", 0.0624, 0.3205, 3.252, 0.0], ["F", 0.5624, 0.8205, 3.252, 0.0]], "relaxed_in": "r²SCAN+rVV10"}, "bulk_crystal": {"cell": {"a": 4.903, "b": 5.091, "c": 7.015, "alpha": 92.54, "beta": 91.32, "gamma": 118}, "sites": [["Ag", "1a", 0, 0, 0], ["S", "2i", 0.3393, 0.679, 0.7581], ["O", "2i", 0.0537, 0.6808, 0.8115], ["O", "2i", 0.3502, 0.4093, 0.793], ["O", "2i", 0.3842, 0.0429, 0.1823], ["F", "2i", 0.3268, 0.6895, 0.5365]], "relaxed_in": "r²SCAN+rVV10", "starting_structure": "a calculated one from the Alexandria database"}}, "ground_state": {"method": "r²SCAN+rVV10", "program": "dft", "energy_above_hull_meV_per_atom": 0, "magnetic_order": "antiferromagnetic"}, "notes_on_the_results": {"notes": ["The layer's gap comes out indirect, with its valence top at k = (0.5, −0.5) and its conduction bottom at k = (0, 0.5), but by under 0.1 eV, too little for the method to settle.", "In HSE06, by the DFT code, at the same positions and without spin–orbit coupling, the layer's gap is 2.23 eV. The crystal's gap in HSE06 is 2.21 eV.", "The cell given is the layer's magnetic one, with 2 times the area of its chemical cell.", "The remaining notes are on the crystal's structure and ground state.", "The crystal's relaxation began in space group P-3 with 11 atoms in the primitive cell, and didn't keep that symmetry."]}, "run_times": {"this_property": ["r²SCAN+rVV10 single point, 7 runs (22 atoms, spin-polarised): from 16 s (24 k-points, cell with vacuum) to 24 s (144 k-points) on 16 vCPUs (AMD EPYC), summing to 2.3 min.", "r²SCAN+rVV10 relaxation in a fixed cell, 5 runs (22 atoms, 24 k-points, spin-polarised, cell with vacuum): from 27 s (7 steps) to 35 s (9 steps) on 16 vCPUs (AMD EPYC), summing to 2.5 min.", "r²SCAN+rVV10 single point with band energies, 2 runs (22 atoms, 24 k-points, spin-polarised, cell with vacuum): 56 s (bands at 68 k-points) and 67 s (bands at 73 k-points) on 16 vCPUs (AMD EPYC).", "HSE06 single point with band energies (22 atoms, 8 k-points, bands at 3 k-points, spin-polarised, cell with vacuum): 41 s on 32 vCPUs (AMD EPYC).", "HSE06 single point with band energies (22 atoms, 24 k-points, bands at 3 k-points, spin-polarised): 39 s on 16 vCPUs (AMD EPYC).", "Together these used 2.4 vCPU-hours."]}}